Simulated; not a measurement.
{"formula": "YCu3Co4O12", "space_group": "Im-3", "property": "refractive index and optical absorption", "method": {"name": "r²SCAN+U by independent particles, moved to HSE06's gap, without excitons, local fields, phonons or spin–orbit coupling", "program": "dft"}, "notes": ["The onsets share the error of HSE06's gap. In our tests on eight compounds of Cr, Fe, Co or Ni without moments, HSE06's gap was always wider than the measured one, by 0.5 to 2.3 eV, about as much as it lay above plain r²SCAN's.", "The remaining notes are on the crystal's structure and ground state.", "r²SCAN binds monovalent Cu in oxides too weakly against divalent Cu and the metal, by about 0.1 eV for each Cu atom in our test against measurement. So it makes Cu₂O unstable against CuO and Cu, though the real one is stable.", "In a compound of low-spin Fe, Co or Ni without moments, the gap in r²SCAN+U can be too wide as well as too narrow."], "caution": "Some of these results are doubtful; see the notes after them.", "values": {"refractive_index_at_long_wavelengths": 2.76, "electronic_permittivity": 7.62, "refractive_index_at_589_nm": 3.12, "abbe_number": null, "onset_of_direct_absorption_at_1_per_μm_eV": 2.25, "onset_above_band_gap_eV": 0.05, "onset_of_direct_absorption_at_10_per_μm_eV": 2.69, "direct_absorption_at_589_nm_per_μm": 0, "efficiency_of_an_ideal_solar_cell_0.5_μm_thick_by_direct_absorption_percent": 17.2}, "structure": {"cell": {"a": 7.091}, "sites": [["Y", "2a", 0, 0, 0], ["Cu", "6b", 0, 0.5, 0.5], ["Co", "8c", 0.25, 0.25, 0.25], ["O", "24g", 0, 0.1727, 0.3053]], "relaxed_in": "r²SCAN+U (U = 2.3 eV on Co)", "starting_structure": "a calculated one from the Materials Project"}, "ground_state": {"method": "r²SCAN+U", "program": "dft", "energy_above_hull_meV_per_atom": 13, "magnetic_order": "none"}, "notes_on_the_results": {"notes": ["The shift to HSE06's gap, of 1.25 eV, is probably set by d or f levels. It would then be false for the other transitions, and this spectrum far from the real one.", "Every transition is moved up by 1.25 eV, which makes the least direct gap 2.20 eV, as in HSE06. That is also its band gap, to within 0.02 eV.", "The transition across r²SCAN+U's least direct gap, at Γ, is forbidden or nearly so: its Kane energy 2|p|²/m is under 0.01 eV. The first transition at that point whose mean Kane energy is 1 eV or more lies 1.65 eV higher.", "Up to 9 eV, the mean ε₂, smoothed by 0.1 eV, has peaks of 4.6 at 3.0 eV, 8.9 at 3.7 eV, 11 at 4.9 eV and 4.1 at 7.5 eV.", "The index rises by 0.3537 from 656 to 486 nm, for an Abbe number of 6.0, which doesn't count, since the crystal absorbs at or near those wavelengths.", "Sunlight (AM1.5G) offers 10.7 mA/cm² above the band gap of 2.19 eV, of which a film 500 nm thick on a mirror, with no reflection at its front, absorbs 9.9. With only the radiative loss of a perfect absorber with that gap, a film's efficiency would be 17.2%. That is as uncertain as the absorption near the edge.", "The shift exceeds the gap that it corrects, so the strength of the absorption near the edge is uncertain.", "If this gap lies between the filled and the empty d levels of Co, HSE06 may overstate it, since in pyrite it sets such levels over 1 eV farther apart than GW does (Zhang and Jiang, 2021, Front. Chem. 9, 747972). The onsets would then be too high, and the index too low.", "The remaining notes are on the crystal's structure and ground state.", "One compound that might be among its lowest competing phases, Cu₅Co₁₉O₃₂ (structure by analogy, space group R3m, with 56 atoms in its primitive cell), went uncalculated, so the energy above the hull may be too low."], "on_the_method": {"known_error": "In our test on pyrite, in which so large a shift was set by d levels, this method put the edge of absorption over 1 eV too high."}}, "run_times": {"this_property": ["HSE06 single point with band energies (20 atoms, 108 k-points, bands at 6 k-points): 46 s on 16 vCPUs (AMD EPYC).", "r²SCAN+U single point with independent-particle optics (20 atoms, 6×6×6 k-mesh, 175 bands, k·p interpolation between the k-points): 2.7 min on 4 vCPUs (AMD EPYC).", "r²SCAN+U single point with independent-particle optics (20 atoms, 6×6×6 k-mesh, 1 k-point for the optics, 50 empty bands): 62 s on 4 vCPUs (AMD EPYC).", "Together these used 27 vCPU-minutes."]}}